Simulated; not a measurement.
{"material": "amorphous Si₅₄N₄₆ at 2.782 g/cm³", "nominal_atomic_percent": {"N": 46.0, "Si": 54.0}, "how_its_cells_were_made": "Learned potentials (NEPs) cooled 6 melts of about 100 atoms (starting temperature 3600 to 4400 K) at 6.8 to 31 K/ps, at the stated density. Of several coolings of each, the amorphous one of lowest energy was annealed by the learned potential PET-MAD. The amorphous ones were 6 from NEP89. VASP, in r²SCAN+rVV10 without spin, then relaxed each glass's atoms at 0 K. Springs hindered gas molecules from forming while it was hot. The density is an input. So fast a quench leaves far more dangling bonds than a real film has, and the composition may really crystallise or unmix.", "cell": "Number 6 of 6. One cell's values scatter about the glass's.", "atoms_in_the_cell": {"N": 46, "Si": 54}, "structure": {"method": "A learned potential's quench, last relaxed in r²SCAN+rVV10 by our DFT code.", "cubic_cell_side_angstrom": 10.885, "positions_angstrom": {"N": [[5.87, 5.58, 7.44], [4.05, 1.29, 8.95], [1.3, 8.58, 2.21], [3.66, 6.04, 5.71], [5.97, 6.67, 10.31], [5.68, 8.51, 1.41], [10.72, 7.91, 4.3], [3.87, 3.96, 3.28], [5.04, 0.44, 2.83], [0.62, 10.87, 0.24], [3.89, 3.64, 7.38], [3.91, 4.21, 10.21], [2.78, 10.0, 7.37], [1.42, 2.64, 10.45], [3.32, 0.37, 0.51], [9.94, 8.93, 9.37], [5.96, 1.01, 0.1], [1.96, 4.68, 1.35], [7.52, 7.22, 5.61], [4.22, 6.12, 1.5], [1.47, 7.52, 6.48], [5.16, 2.23, 4.96], [8.84, 9.77, 4.56], [5.32, 7.22, 3.87], [8.82, 6.88, 0.11], [2.37, 2.49, 5.13], [2.28, 1.53, 2.31], [8.41, 4.43, 1.46], [8.13, 5.0, 9.01], [10.51, 6.03, 2.23], [1.02, 3.67, 3.46], [3.15, 8.8, 4.75], [0.72, 10.21, 5.43], [5.22, 8.24, 6.59], [4.48, 9.41, 9.74], [6.74, 4.7, 4.4], [10.51, 10.63, 2.73], [7.74, 6.89, 2.73], [7.63, 3.3, 6.75], [6.13, 3.08, 8.99], [7.29, 9.36, 10.39], [7.84, 0.42, 2.18], [7.6, 7.63, 8.39], [0.87, 4.85, 5.89], [2.06, 6.29, 3.59], [6.27, 2.83, 2.34]], "Si": [[7.06, 2.14, 10.16], [4.54, 0.26, 10.26], [5.51, 3.5, 3.77], [1.99, 6.08, 5.33], [8.85, 6.08, 1.67], [7.47, 10.3, 3.69], [6.55, 7.17, 7.08], [9.66, 3.2, 1.19], [3.87, 0.48, 7.4], [0.81, 3.29, 5.11], [4.57, 7.61, 2.33], [0.78, 6.0, 9.59], [5.12, 5.33, 0.22], [4.11, 5.39, 7.25], [2.18, 4.26, 10.6], [9.48, 1.17, 2.62], [10.07, 5.31, 6.35], [8.53, 8.7, 5.9], [0.2, 10.3, 9.48], [2.32, 6.93, 8.13], [3.44, 0.21, 2.23], [4.41, 3.02, 8.94], [2.83, 9.0, 2.99], [10.34, 7.76, 10.65], [10.57, 2.88, 9.96], [0.07, 9.63, 1.35], [9.88, 4.76, 8.65], [2.82, 9.13, 8.9], [3.78, 2.39, 6.09], [8.23, 9.17, 8.95], [5.77, 8.47, 10.58], [2.0, 9.32, 5.97], [6.23, 1.19, 1.82], [5.5, 10.01, 6.55], [3.08, 5.28, 2.5], [7.64, 6.5, 9.74], [6.87, 6.44, 4.17], [5.62, 0.55, 4.53], [7.19, 8.49, 2.3], [9.59, 2.19, 4.82], [4.33, 7.62, 5.22], [10.54, 7.56, 6.01], [8.52, 1.75, 6.85], [2.51, 2.81, 3.41], [7.65, 10.46, 7.16], [8.37, 9.82, 0.86], [6.86, 3.8, 1.01], [10.55, 9.73, 4.25], [9.33, 1.23, 9.0], [1.81, 1.23, 0.58], [0.66, 7.19, 3.0], [0.42, 4.46, 2.1], [8.2, 4.06, 5.27], [6.92, 4.24, 8.0]]}}, "density": {"method": "It's an input.", "g_per_cm3": 2.78}, "pressure": {"method": "The static pressure at that density, in r²SCAN+rVV10 by our DFT code.", "known_error": "It was within 1.5 GPa of VASP's in 19 films. It depends on the quench, and isn't a prediction of a deposited film's stress.", "gpa": -3.2}, "thermal_conductivity": {"method": "Calculated by the harmonic theory of Allen and Feldman, in r²SCAN+rVV10 without spin, by our plane-wave PAW DFT code. That relaxed the cell's atoms again at its volume, to 0.003 eV/Å, and found its force constants by perturbation theory, at 500 eV and the k-point (¼, ¼, ¼). They were interpolated to 4×4×4 wavevectors, with the long-ranged forces of the Born charges. A mode's diffusivity sums its couplings to the others by the heat flux, and we gave that sum's delta function a Gaussian's standard deviation of 1.6 meV, which is four spacings of the lower half of the modes. The modes have Bose–Einstein statistics, and the structure is frozen at every temperature. Anharmonicity, the long free paths of sound waves, any electrons' heat and a film's interfaces are left out.", "known_error": "It failed its check, and can read far too low. For 17 films of silicon nitride, silicon and carbon at room temperature, it gave a median 0.7 of the measured value, and 0.4 to 1.0 for eight in ten. It told them apart no better than one constant does. Hydrogenated silicon came out at a third of the measured value, and a bulk diamond-like carbon at under a tenth. Three carbon films read 0.8 to 1.5 at room temperature, and 0.4 to 0.9 at 100 K.", "cautions": ["Some of these results are doubtful; see the notes after them."], "at_300_k_w_per_m_k": 1.12, "along_x_y_and_z_at_300_k_w_per_m_k": [1.15, 1.18, 1.04], "by_temperature_w_per_m_k": {"100 K": 0.481, "150 K": 0.734, "200 K": 0.911, "250 K": 1.04, "300 K": 1.12, "400 K": 1.23, "500 K": 1.3, "600 K": 1.34}, "notes_on_the_results": {"cautions": ["In this cell, halving or doubling the Gaussian changes the value at 100 K by 19%."]}}, "dielectric_response": {"method": "Perturbation theory in r²SCAN+rVV10 by our DFT code, on a shifted 2×2×2 mesh, with the ions' part from the harmonic modes at Γ. One soft mode can dominate that part in a cell.", "known_error": "These weren't checked against measurements, and defect levels in a quenched cell's gap can inflate them. In 16 cells the electronic constant was a median 7% above that of a method in VASP, and the static one 11%.", "electronic_dielectric_constant": 7.28, "static_dielectric_constant": 11.6, "mean_born_charges_e": {"N": -2.84, "Si": 2.42}}, "run_times": ["r²SCAN+rVV10 relaxation, perturbation theory with a field and Allen–Feldman sums in our DFT code (100 atoms): 660 s on 16 vCPUs (AMD EPYC)."]}